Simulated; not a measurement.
{"formula": "CuNiPtO4", "space_group": "Imma", "property": "magnetic ordering temperature, exchange couplings and magnons", "method": {"name": "r²SCAN linear response, with a classical Monte Carlo", "program": "The DFT code and UppASD 6.0.2", "known_error": "On insulators it came within a fifth of the measured ordering temperature for 10 of 16 in our first test, but within a quarter for only 3 of 11 in a second, where it gave 0.5 to 5 times the measured one."}, "notes": ["These values belong to the calculated collinear order, which may well not be the real one, and another order would have others.", "The spins are turned slightly, with all the electrons free to relax, and the energy is mapped on E = −Σ J e·e over pairs of unit vectors, so a positive J favours parallel spins.", "The response is on a k-mesh of 450 points, with 292 empty bands and a smearing of 0.1 eV.", "The response leaves out the U with which the crystal was relaxed.", "The Curie–Weiss temperature is much rougher than an ordering temperature, and can have the wrong sign where couplings compete.", "The values leave out spin–orbit coupling.", "The remaining notes are on the crystal's structure and ground state.", "In our tests on ten oxides and oxychlorides of divalent Cu, the gap in r²SCAN with a U missed measured ones by 0.4 eV on average, and was from 1.0 too narrow to 0.4 too wide.", "r²SCAN+U can choose the wrong magnetic order, or give one to a crystal that really has none.", "Where Cu is beyond divalent, the gap and the moments can be false: r²SCAN with a U gave both to LaCuO₃, whose films are paramagnetic metals (Wang et al., arXiv:2504.07369, 2025)."], "caution": "Some of these results are doubtful; see the notes after them.", "values": {"neel_temperature_K": null}, "structure": {"cell": {"a": 5.859, "b": 5.987, "c": 8.759}, "sites": [["Cu", "4e", 0, 0.25, 0.6479], ["Ni", "4c", 0.25, 0.25, 0.25], ["Pt", "4a", 0, 0, 0], ["O", "8h", 0, 0.0129, 0.2294], ["O", "8i", 0.2318, 0.25, 0.013]], "relaxed_in": "r²SCAN+U (U = 3 eV on Cu and 2.4 eV on Ni)", "starting_structure": "a calculated one from the Alexandria database"}, "ground_state": {"method": "r²SCAN+U", "program": "dft", "energy_above_hull_meV_per_atom": 24, "magnetic_order": "antiferromagnetic", "kind_of_order_is_decided_in_this_method": false}, "notes_on_the_results": {"notes": ["Since this calculation closes the gap, none of the figures below is given as a value.", "In this calculation it is a metal, although the ground state has a gap, so what follows are a metal's couplings and may be far from the insulator's. Its spins are Cu 0.61 and Ni 1.60 μB, with what they induce around them.", "The chief couplings in meV, each with the first atom's number of such neighbours and how their spins lie: Ni–Ni −0.9 (2 at 2.93 Å, parallel), +2.2 (2 at 5.86 Å, parallel); Cu–Cu +3.5 (2 at 3.43 Å, parallel), +0.46 (2 at 3.96 Å, opposed); Cu–Ni −14.9 (4 at 3.45 Å, opposed), +0.14 (2 at 3.78 Å, parallel), −0.9 (2 at 5.47 Å, parallel). They are chosen by strength, number and nearness, and the strongest left out is Cu–Cu −1.2 (2 at 6.86 Å, opposed).", "All of one atom's couplings add up to: Cu +65.3, Ni +61.1 meV. In such a sum each counts as positive where it favours this order. The model fades them out between 7 and 14 Å, and each sum is of the faded ones, though the chief couplings are given whole. In the model, parallel spins lie 60 meV per spin above this order, with the structure held.", "Cooled in UppASD, the model ends in another collinear order, 0.91 meV per spin below this order. That gain is 2.8% of the cooled state's energy. In that state the Cu–Ni pairs at 5.47 Å that are parallel in this order have a mean cosine of −1.00, and the Cu–Cu pairs at 6.86 Å that are opposed in this order have a mean cosine of +1.00.", "In a classical Monte Carlo (UppASD) the cooled state orders at 140 K, against 252 K in mean field. That state isn't the collinear order that was calculated. Pairs with the small moments of Cu carry 93% of the couplings. Such moments change their size as they turn, which the model leaves out, so the temperatures are rough. The Curie–Weiss temperature is −143 K.", "The remaining notes are on the crystal's structure and ground state.", "The magnetic order is undecided, since the lowest states are too close to rank with confidence.", "The ground state's band edges weren't searched for again with spin–orbit coupling, so its gap with that may be too wide."]}, "run_times": {"this_property": ["r²SCAN single point (28 atoms, 75 k-points, spin-polarised, light settings): 31 s on 16 vCPUs (AMD EPYC).", "r²SCAN single point with exchange couplings (28 atoms, 450 k-points, spin-polarised): 3.2 h on 32 vCPUs (AMD EPYC).", "UppASD, classical Heisenberg Monte Carlo temperature scan with the model's ground state (8 spins and 1,228 couplings per cell, supercells of some thousands of spins): 65 s on 16 vCPUs (Intel Xeon).", "Together these used 102 vCPU-hours."]}}